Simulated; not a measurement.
{"formula": "FeH10C8O12", "space_group": "P-1", "property": "electronic permittivity and Born charges", "method": {"name": "HSE06 perturbation theory, with the ions held, on the structure from r²SCAN+U+rVV10 (U = 2.5 eV on Fe), in its magnetic order", "program": "dft", "known_error": "In our tests of HSE06 on 15 magnetic insulators, beside four in which it gave no value or didn't finish, the electronic permittivity was typically 6% from the measured one, and no crystal's mean error was much over 10%, except in two compounds of Eu, whose values were 20 and 51% too high, but no tested crystal was molecular or hydrogen-bonded or was made of layers or chains."}, "notes": ["The indices and the reflectance, at normal incidence, hold well below the gap and above the vibrations, and the polarisability is by Clausius and Mossotti's relation. A single permittivity is a mean over directions, and the single index and the reflectance follow from the mean electronic permittivity. The principal indices are listed lowest first, and the birefringence is their spread.", "Tensors have x along a and y in the plane of a and b, and a Born tensor is that of the atom at its site's listed position, with a row for each direction of the field. An element's sites are numbered in the structure's order.", "The remaining notes are on the crystal's structure and ground state.", "In our tests on oxides, the gap in r²SCAN with a U missed measured ones by 0.5 eV on average, and was about as often too wide as too narrow.", "r²SCAN+U+rVV10 can choose the wrong magnetic order, or give one to a crystal that really has none."], "caution": "Some of these results are doubtful; see the notes after them.", "values": {"electronic_permittivity": 2.95, "refractive_index": 1.72, "principal_refractive_indices": [1.444, 1.789, 1.891], "birefringence": 0.446, "reflectance_below_the_gap": 0.07, "electronic_polarisability_Å3_per_formula_unit": 26.3, "electronic_permittivity_tensor": [[3.01, -0.55, 0.25], [-0.55, 2.94, 0.48], [0.25, 0.48, 2.91]], "born_charges_e": [{"site": "Fe", "mean": 2.42, "tensor": [[2.24, -0.22, 0.25], [-0.13, 2.48, 0.3], [0.16, 0.21, 2.53]]}, {"site": "H1", "mean": 1.19, "tensor": [[1.85, -1.99, -0.58], [-1.03, 1.67, 0.2], [0.33, -0.64, 0.04]]}, {"site": "H2", "mean": 1.32, "tensor": [[2.44, -1.02, 0.37], [-2.19, 1.44, -0.52], [-0.8, 0.38, 0.07]]}, {"site": "H3", "mean": 0.71, "tensor": [[0.71, -0.45, 0.23], [-0.29, 0.77, -0.23], [0.27, -0.37, 0.64]]}, {"site": "H4", "mean": 0.75, "tensor": [[0.46, 0.39, 0.53], [0.12, 0.57, 0.45], [0.22, 0.59, 1.21]]}, {"site": "H5", "mean": 0.65, "tensor": [[0.33, 0.17, 0.22], [0.02, 0.59, 0.24], [0.02, 0.46, 1.03]]}, {"site": "H6", "mean": 0.67, "tensor": [[1.02, -0.33, -0.34], [-0.29, 0.52, 0.16], [-0.33, 0.12, 0.47]]}, {"site": "C1", "mean": 1.1, "tensor": [[2.48, -0.06, 1.88], [-0.29, -0.24, -0.81], [1.71, -0.62, 1.07]]}, {"site": "C2", "mean": 0.86, "tensor": [[2.26, -0.11, 1.85], [-0.22, -0.47, -1.13], [1.74, -0.98, 0.78]]}, {"site": "C3", "mean": 1.02, "tensor": [[-0.17, -0.94, -1.49], [-0.7, 2.36, 1.83], [-1.12, 1.53, 0.86]]}, {"site": "C4", "mean": 1.04, "tensor": [[-0.12, -0.66, -1.01], [-0.38, 2.14, 1.59], [-0.81, 1.59, 1.09]]}, {"site": "O1", "mean": -1.64, "tensor": [[-2.37, 0.26, -1.38], [0.46, -0.89, 0.15], [-1.33, 0.08, -1.67]]}, {"site": "O2", "mean": -1.81, "tensor": [[-2.77, 1.19, -1.04], [0.81, -1.27, 0.15], [-1.29, 0.38, -1.39]]}, {"site": "O3", "mean": -1.31, "tensor": [[-1.38, -0.04, -0.28], [0.05, -1.17, -0.07], [-0.06, -0.08, -1.38]]}, {"site": "O4", "mean": -1.79, "tensor": [[-1.7, 1.22, 0.5], [1.6, -2.53, -1.03], [0.78, -1.25, -1.15]]}, {"site": "O5", "mean": -1.45, "tensor": [[-0.79, 0.71, 0.46], [0.52, -2.08, -1.17], [0.37, -1.28, -1.49]]}, {"site": "O6", "mean": -1.24, "tensor": [[-1.24, 0.26, -0.16], [0.27, -1.09, -0.11], [-0.01, -0.14, -1.39]]}]}, "structure": {"cell": {"a": 5.064, "b": 7.255, "c": 8.744, "alpha": 65.12, "beta": 76.65, "gamma": 75.45}, "sites": [["Fe", "1a", 0, 0, 0], ["H", "1b", 0, 0, 0.5], ["H", "1g", 0, 0.5, 0.5], ["H", "2i", 0.0998, 0.3822, 0.8551], ["H", "2i", 0.1837, 0.2981, 0.0358], ["H", "2i", 0.2339, 0.8301, 0.2807], ["H", "2i", 0.4635, 0.7833, 0.1375], ["C", "2i", 0.3287, 0.3173, 0.281], ["C", "2i", 0.365, 0.7973, 0.5667], ["C", "2i", 0.3693, 0.3327, 0.436], ["C", "2i", 0.3975, 0.818, 0.7201], ["O", "2i", 0.1408, 0.3794, 0.1929], ["O", "2i", 0.1829, 0.8749, 0.4664], ["O", "2i", 0.2024, 0.2607, 0.9362], ["O", "2i", 0.2269, 0.4152, 0.5374], ["O", "2i", 0.2648, 0.9172, 0.8067], ["O", "2i", 0.2624, 0.8084, 0.1744]], "relaxed_in": "r²SCAN+U+rVV10 (U = 2.5 eV on Fe)", "starting_structure": "a measured one from the Crystallography Open Database"}, "ground_state": {"method": "r²SCAN+U+rVV10", "program": "dft", "energy_above_hull_meV_per_atom": 195, "magnetic_order": "ferromagnetic", "kind_of_order_is_decided_in_this_method": false}, "notes_on_the_results": {"notes": ["Light that passes straight through the layers has indices of 1.782 and 1.890, which differ by 0.108.", "The structure's stability wasn't tested in HSE06. In r²SCAN+U+rVV10 a vibration at Γ is imaginary, at 720i cm⁻¹.", "The remaining notes are on the crystal's structure and ground state.", "Its volume ends 5% smaller than in the measured structure from which it began. The calculation leaves out thermal and zero-point expansion.", "The magnetic order is undecided, since the lowest states are too close to rank with confidence."]}, "run_times": {"this_property": ["HSE06 single point (31 atoms, 18 k-points, spin-polarised): 7.0 min on 16 vCPUs (AMD EPYC).", "HSE06 DFPT permittivity and Born charges with their ground state (31 atoms, 18 k-points, further k-points of its own for the field's response, spin-polarised): 4.2 min on 32 vCPUs (AMD EPYC).", "Together these used 4.1 vCPU-hours."]}}